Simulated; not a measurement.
{"formula": "ZnNi2IrO6", "space_group": "R3", "property": "electronic permittivity and Born charges", "method": {"name": "HSE06 perturbation theory, with the ions held, on the structure from r²SCAN+U (U = 2.4 eV on Ni), in its magnetic order", "program": "dft", "known_error": "In our tests of HSE06 on 15 magnetic insulators, beside four in which it gave no value or didn't finish, the electronic permittivity was typically 6% from the measured one, and no crystal's mean error was much over 10%, except in two compounds of Eu, whose values were 20 and 51% too high, but no tested crystal had a moment on a 4d or 5d metal."}, "notes": ["The indices and the reflectance, at normal incidence, hold well below the gap and above the vibrations, and the polarisability is by Clausius and Mossotti's relation. A single permittivity is a mean over directions, and the single index and the reflectance follow from the mean electronic permittivity. The principal indices are listed lowest first, and the birefringence is their spread.", "Tensors have x along a and y in the plane of a and b, and a Born tensor is that of the atom at its site's listed position, with a row for each direction of the field. An element's sites are numbered in the structure's order.", "The structure's stability wasn't tested in HSE06.", "The values leave out spin–orbit coupling.", "The remaining notes are on the crystal's structure and ground state.", "The magnetic orders were compared without spin–orbit coupling, which is strong on Ir, and can change which is lowest.", "r²SCAN+U can choose the wrong magnetic order, or give one to a crystal that really has none."], "caution": "Some of these results are doubtful; see the notes after them.", "structure": {"cell": {"a": 5.088, "c": 13.686}, "sites": [["Zn", "3a", 0, 0, 0], ["Ni", "3a", 0, 0, 0.211], ["Ni", "3a", 0, 0, 0.7186], ["Ir", "3a", 0, 0, 0.5181], ["O", "9b", 0.0068, 0.3568, 0.7834], ["O", "9b", 0.0413, 0.6736, 0.2787]], "relaxed_in": "r²SCAN+U (U = 2.4 eV on Ni)", "starting_structure": "a calculated one from the Alexandria database"}, "values": {"electronic_permittivity": 10.3, "refractive_index": 3.21, "principal_refractive_indices": [3.023, 3.294, 3.294], "birefringence": 0.27, "reflectance_below_the_gap": 0.275, "electronic_polarisability_Å3_per_formula_unit": 18.4, "electronic_permittivity_tensor": [[10.8, 0, 0], [0, 10.8, 0], [0, 0, 9.14]], "born_charges_e": [{"site": "Zn", "mean": 3.09, "tensor": [[3.0, 0.92, 0], [-0.92, 3.0, 0], [0, 0, 3.28]]}, {"site": "Ni1", "mean": 2.05, "tensor": [[2.57, 0.2, 0], [-0.2, 2.57, 0], [0, 0, 1.0]]}, {"site": "Ni2", "mean": 2.3, "tensor": [[1.86, -0.48, 0], [0.48, 1.86, 0], [0, 0, 3.18]]}, {"site": "Ir", "mean": 7.46, "tensor": [[7.9, 0.24, 0], [-0.24, 7.9, 0], [0, 0, 6.58]]}, {"site": "O1", "mean": -2.48, "tensor": [[-4.21, -0.53, 1.33], [0.48, -1.29, -0.21], [1.27, 0.01, -1.95]]}, {"site": "O2", "mean": -2.49, "tensor": [[-3.21, 0.27, 0.61], [-0.16, -1.52, 0.47], [0.8, 0.38, -2.73]]}]}, "ground_state": {"method": "r²SCAN+U", "program": "dft", "energy_above_hull_meV_per_atom": 50, "magnetic_order": "ferrimagnetic"}, "notes_on_the_results": {"notes": ["Where the gap without exact exchange is narrow or closed, as it is here, HSE06's electronic permittivity can be far off.", "The remaining notes are on the crystal's structure and ground state.", "The crystal has moments on Ir, which has no U, and in our tests on such compounds so narrow a gap in r²SCAN+U was typically a seventh of HSE06's."]}, "run_times": {"this_property": ["HSE06 single point (10 atoms, 98 k-points, spin-polarised): 60 s on 16 vCPUs (AMD EPYC).", "HSE06 DFPT permittivity and Born charges with their ground state (10 atoms, 98 k-points, further k-points of its own for the field's response, spin-polarised): 2.8 min on 32 vCPUs (AMD EPYC).", "Together these used 1.8 vCPU-hours."]}}